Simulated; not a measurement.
{"what": "The passage of one H₂ molecule from the gas through monolayer 1H-MoS₂ with two neighbouring S vacancies in the upper face.", "series": ["Gases through monolayer 1H-MoS₂ with two neighbouring S vacancies in the upper face (the gas changes)", "H₂ through openings in monolayer 1H-MoS₂ (the opening changes)"], "method": "Plane-wave PAW DFT in VASP 6.6.1, with Gaussian smearing of 0.01 eV, and a correction of the energy for the cell's dipole. Structures, and every value that names no other method, are from r²SCAN+rVV10 on Γ alone, at its own lattice constant. Structures, paths and vibrations are on quicker settings (450 eV, coarser grids and softer datasets), and the values under energies are single points at 500 eV. At each minimum and top the next lower total moment was tried too. So was the next higher, if the free guest and the empty sheet have that much, if moments were opposed, or if the gap for turning a spin was under 1.2 eV. Where a low-lying state had two or more unpaired electrons on separate atoms, one start with those opposed was tried as well. The values of HSE06+D3(BJ), rev-vdW-DF2, RPBE+D3(0) are single points at those structures, from r²SCAN+rVV10's lowest spin state and any of another total within 0.4 eV, and not their own minima or saddles. D3 is added by the library dftd3, with no three-body term. Each value under energies includes the change that r²SCAN+rVV10 gave on a shifted 2×2 k-mesh. The periodic cell is neutral, with one guest, and the sheet free-standing, with no substrate or field. Spin is collinear, with no spin–orbit coupling. Energies are static, with no zero-point or thermal terms, except where they say so.", "search": "The learned potential PET-MAD-S 1.6 proposed the structures. It relaxed the gas from 36 random places and turns within the sheet, each at a fixed height and within 1.9 Å of the defect's middle, and from ten above it. From 2 of the lowest of those in which the gas and the sheet stayed whole, it pulled the gas out to both sides, which gave no whole way through. For its well, r²SCAN+rVV10 also relaxed the gas from just over that middle, in two turns. Minima were relaxed in r²SCAN+rVV10 with every atom free and the cell fixed. No way was tried on which the gas comes out in pieces or changes atoms with the sheet, and reactions weren't searched for, so a lower route or minimum may exist.", "lab_check": "This kind missed four of its five marks against measurements, in r²SCAN+rVV10, one of them only for want of two rates. The barriers out of bilayer silica's cage for Ar, Kr and Xe are 1% under, 11% over and 22% over those that we infer from release temperatures on Ru (Zhong et al., Adv. Funct. Mater. 29, 1806583), so their rise from Ar to Xe is 57% too steep. Ten wells on graphene are 19% deeper in all than values scaled from graphite's, and neon's twice as deep. Three wells' heights are within 4%. Of twelve measured limits on rates through perfect sheets, ten are met, and for two we have no rate. We found no measured barrier for a known vacancy, boundary or hole, so those are unchecked.", "known_errors": "The search can miss a lower path or minimum. Eight random cases were searched again, harder and from another seed: seven gave the same within 2 meV, and one a top 16% higher. In cells 1.8 times as large, three cases on graphene and h-BN had tops and wells within 7%. The other functionals are at the main one's lattice constant, so part of their spread is strain. In graphene and h-BN, RPBE gains about 0.8 eV for each Å by which the sheet's bonds lengthen in all, which can be most of a low barrier, and rev-vdW-DF2 a third of that. On the chalcogenides that turns the relaxations' noise into up to 0.01 eV, or all of helium's well. ", "definitions": "Energies count from the free, relaxed gas and the empty sheet, unless they say otherwise. The path runs from above the sheet to below it. A height is that of the gas's centre of mass over the sheet's middle plane, as that lies about the opening. A well is a minimum in which the gas is whole, and none of its atoms lies within 1.2 times their covalent radii's sum of one of the sheet's. A minimum that fails that test counts as bonded, but for a noble gas's. The energy that is simply called the well's is that of the lowest before the path's first hump, or where the faces are alike, of any deeper one after its last, whose mirror image would come first. One within the opening is any between the first and last humps, and can lie outside the sheet. The contacts are the shortest, and the tightest for the atoms' covalent radii, and needn't be whole shells. An element's widening is the mean move, away from the gas and within the sheet's plane, of its atom that is nearest to the gas and any up to 0.3 Å further. A tilt is the angle of the molecule's axis from the upward normal.", "empty_sheet": {"cell": "Mo27S52", "lattice_constant_A": 3.176, "faces_are_alike": false, "widest_straight_channel_radius_to_the_nuclei_A": 1.65, "cell_moment_muB": 0, "gap_between_the_cells_levels_at_Γ_eV": {"r²SCAN+rVV10": 1.05, "HSE06+D3(BJ)": 1.47}, "about": "It was relaxed from the lowest form that an earlier search, in our DFT code, had found from starts near the plain cut. One whose atoms have hopped to other sites could be lower.", "largest_move_as_the_opening_relaxed_A": 0.29}, "free_gas": {"bonds_A": ["H–H 0.742"], "moment_muB": 0}, "outcome": "There is no barrier to give, as the learned potential found no way on which the gas came through whole and left the sheet's atoms in their places. DFT didn't test that. The search met a minimum in which the gas has broken, 0.89 eV under the free gas in r²SCAN+rVV10, which includes any change in the sheet's own form. The barrier to that wasn't calculated.", "energies": {"well_over_the_free_gas_eV": {"r²SCAN+rVV10": -0.06, "HSE06+D3(BJ)": -0.101, "rev-vdW-DF2": -0.066, "RPBE+D3(0)": -0.08}, "bonded_minimum_over_the_free_gas_eV": {"r²SCAN+rVV10": -0.89, "HSE06+D3(BJ)": -1.13, "rev-vdW-DF2": -0.71, "RPBE+D3(0)": -0.66}}, "agreement": {"well_over_the_free_gas": "The 4 functionals span 0.041 eV (68% of r²SCAN+rVV10's value), and agree on the sign."}, "well": {"height_A": 3.85, "from_the_axis_A": 1.67, "tilt_degrees": 49, "own_bonds_A": ["H–H 0.744"], "closest_contacts_A": ["H to S 3.34", "H to Mo 3.90", "H to S 3.42", "H to Mo 4.07", "H to Mo 4.12", "H to S 3.68"], "bader_charge_e": -0.01, "largest_move_of_a_sheet_atom_A": 0.0, "cell_moment_muB": 0, "gap_between_the_cells_levels_at_Γ_eV": {"r²SCAN+rVV10": 1.05, "HSE06+D3(BJ)": 1.47}}, "bonded_minimum": {"height_A": 0.95, "from_the_axis_A": 0.01, "tilt_degrees": 90, "own_bonds_A": ["H–H 3.331"], "closest_contacts_A": ["H to Mo 1.97", "H to Mo 1.97", "H to Mo 2.03", "H to Mo 2.03", "H to Mo 2.09", "H to Mo 2.10"], "bader_charge_e": -0.8, "largest_move_of_a_sheet_atom_A": 0.11, "cell_moment_muB": {"r²SCAN+rVV10": 2.0, "HSE06+D3(BJ)": 2.0, "rev-vdW-DF2": 2.0, "RPBE+D3(0)": 2.0}, "gap_between_the_cells_levels_at_Γ_eV": {"r²SCAN+rVV10": 0.48, "HSE06+D3(BJ)": 0.96}}, "structures": {"about": "Cartesian positions in Å, from r²SCAN+rVV10, of the guest and then of 24 of the sheet's atoms about its way.", "cell": [[14.29, 8.25, 0.0], [-14.29, 8.25, 0.0], [0.0, 0.0, 17.0]], "empty": ["Mo 2.29 -0.49 -0.14", "S 3.83 -1.37 1.50", "S 3.97 -1.36 -1.61", "S -3.85 1.39 1.54", "S -3.96 1.39 -1.58", "Mo -0.71 -0.41 -0.17", "S 0.77 -1.40 -1.71", "Mo -2.32 2.27 -0.09", "S -0.83 1.37 -1.71", "S -2.33 4.05 1.52", "S -2.41 4.12 -1.60", "Mo 0.72 2.23 -0.14", "S 2.14 1.23 1.49", "S 2.38 1.37 -1.64", "Mo -0.80 5.01 -0.04", "S 0.73 4.00 1.50", "S 0.81 4.12 -1.61", "Mo 3.91 2.26 0.03", "Mo -2.32 -3.16 -0.01", "S -0.73 -4.03 1.54", "Mo 0.81 -3.15 -0.09", "Mo -3.90 -0.43 -0.01", "S -2.17 -1.25 1.49", "S -2.34 -1.35 -1.62"], "well": ["H -0.53 1.50 3.48", "H -1.08 1.41 3.97", "Mo 2.29 -0.49 -0.14", "S 3.83 -1.36 1.50", "S 3.97 -1.36 -1.61", "S -3.85 1.39 1.54", "S -3.97 1.39 -1.58", "Mo -0.71 -0.41 -0.17", "S 0.77 -1.40 -1.71", "Mo -2.32 2.27 -0.09", "S -0.83 1.37 -1.71", "S -2.33 4.05 1.52", "S -2.41 4.12 -1.60", "Mo 0.72 2.23 -0.14", "S 2.13 1.23 1.49", "S 2.38 1.37 -1.64", "Mo -0.80 5.01 -0.04", "S 0.73 4.00 1.50", "S 0.81 4.12 -1.61", "Mo 3.91 2.26 0.03", "Mo -2.32 -3.16 -0.01", "S -0.73 -4.03 1.53", "Mo 0.81 -3.15 -0.09", "Mo -3.90 -0.43 -0.01", "S -2.17 -1.25 1.49", "S -2.34 -1.35 -1.62"], "bonded_minimum": ["H 0.82 -1.45 0.85", "H -0.84 1.44 0.85", "Mo 2.30 -0.44 -0.12", "S 3.85 -1.35 1.50", "S 3.97 -1.37 -1.60", "S -3.88 1.39 1.55", "S -3.99 1.38 -1.58", "Mo -0.73 -0.42 -0.11", "S 0.77 -1.39 -1.70", "Mo -2.36 2.28 -0.09", "S -0.82 1.36 -1.70", "S -2.35 4.06 1.53", "S -2.40 4.14 -1.60", "Mo 0.77 2.22 -0.12", "S 2.23 1.29 1.53", "S 2.40 1.39 -1.65", "Mo -0.80 5.01 -0.03", "S 0.75 4.01 1.50", "S 0.80 4.12 -1.60", "Mo 3.92 2.27 0.02", "Mo -2.33 -3.17 0.00", "S -0.74 -4.06 1.54", "Mo 0.80 -3.18 -0.09", "Mo -3.91 -0.43 0.00", "S -2.21 -1.28 1.53", "S -2.34 -1.35 -1.59"]}, "run_times": ["r²SCAN+rVV10 relaxations of the perfect sheet's unit in VASP, at eight lattice constants (3 atoms): 1,317 s on 8 vCPUs (AMD EPYC).", "r²SCAN+rVV10 relaxation in VASP, with any trials of other spin states, 6 runs (79 to 81 atoms): 598 to 8,017 s each on 32 vCPUs (AMD EPYC, Intel Xeon).", "r²SCAN+rVV10 relaxation in VASP, with any trials of other spin states (2 atoms): 126 s on 8 vCPUs (AMD EPYC).", "a search for resting places and paths, by the learned potential PET-MAD-S 1.6 (81 atoms): 498 s on 8 vCPUs (AMD EPYC).", "single points in VASP, with any trials of other spin states, by r²SCAN+rVV10, rev-vdW-DF2, RPBE+D3(0), 3 runs (79 to 81 atoms): 4,325 to 14,338 s each on 16 vCPUs (AMD EPYC).", "single points in VASP, with any trials of other spin states, by r²SCAN+rVV10, HSE06+D3(BJ), 3 runs (79 to 81 atoms): 2,679 to 16,645 s each on 32 vCPUs (AMD EPYC).", "the guest's vibrations by finite differences, in r²SCAN+rVV10, in VASP (2 atoms): 444 s on 8 vCPUs (Intel Xeon).", "single points in VASP, with any trials of other spin states, by r²SCAN+rVV10, rev-vdW-DF2, RPBE+D3(0) (2 atoms): 222 s on 8 vCPUs (AMD EPYC).", "single points in VASP, with any trials of other spin states, by r²SCAN+rVV10, HSE06+D3(BJ) (2 atoms): 171 s on 8 vCPUs (AMD EPYC).", "single points in VASP, with any trials of other spin states, by r²SCAN+rVV10 (2 atoms): 59 s on 8 vCPUs (Intel Xeon)."]}